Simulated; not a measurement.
{"formula": "CdS", "space_group": "P6_3mc", "property": "spontaneous polarisation and its reversal", "method": {"name": "r²SCAN+rVV10, by the Berry phase along a path from a relaxed non-polar structure, at 0 K", "program": "The DFT code, with our own scripts for that structure, the path, the branch and the barrier", "known_error": "In our tests on 22 ferroelectric phases, the polarisation at 0 K was typically 28% from the one measured at finite temperature and usually too high, by half or more in all five with barriers under 5 meV per atom. At worst it was 6.6 times the measured one in SrBi₂Ta₂O₉ and 3.5 times in Sn₂P₂S₆, or 1.9 and 2.3 times other published values, which we took up only after seeing those misses. No measurement tests the barrier or the field."}, "notes": ["The polarisation is the change from the reference, a non-polar structure halfway to the reversed crystal, on the one branch that the Berry phase follows over 6 points of a path from there to the crystal, which are interpolated and not relaxed. It is the charge that this route carries, and one that moves other atoms, or turns whole molecules, can give another size or the opposite sign.", "The reference was relaxed with its symmetry held, and is given with its own axes, origin and order of sites.", "The shifts of the crystal's sites run from the reference to the crystal, and are measured from the mean of the S atoms.", "The reference is the top of the path. Another route could be easier.", "The ideal field comes from the path's steepest slope of the energy against the polarisation, with the whole crystal turning over at once. Real crystals switch at far lower fields, by moving the walls between domains, if they don't break down first.", "The remaining notes are on the crystal's structure and ground state.", "The gap in r²SCAN+rVV10 is typically 20 to 30% too narrow, by our tests."], "structure": {"cell": {"a": 4.146, "c": 6.731}, "sites": [["Cd", "2b", "1/3", "2/3", 0], ["S", "2b", "1/3", "2/3", 0.3773]], "relaxed_in": "r²SCAN+rVV10", "starting_structure": "a measured one from the Crystallography Open Database"}, "values": {"spontaneous_polarisation_μC_per_cm2": 52.6, "switching_barrier_upper_bound_meV_per_atom": 69.6, "polar_well_depth_upper_bound_meV_per_atom": 69.6, "ideal_switching_field_upper_bound_MV_per_cm": 21.0, "its_components_along_the_axes_μC_per_cm2": {"c": 52.6}, "quanta_between_branches_μC_per_cm2": {"c": 108}, "shifts_along_the_polarisation_Å": {"Cd": 0.83, "S": 0.0}, "reference_band_gap_eV": 1.44, "reference_energy_above_the_crystal_meV_per_atom": 69.6, "reference_structure": {"space_group": "P6_3/mmc", "cell": {"a": 4.395, "c": 5.7}, "sites": [["Cd", "2c", "1/3", "2/3", 0.25], ["S", "2d", "1/3", "2/3", 0.75]]}}, "ground_state": {"method": "r²SCAN+rVV10", "program": "dft", "energy_above_hull_meV_per_atom": 0, "magnetic_order": "none"}, "notes_on_the_results": {"notes": ["The path has a gap at every point that was calculated."]}, "run_times": {"this_property": ["r²SCAN+rVV10 relaxation, 2 runs (4 atoms): 5 s (108 k-points, 2 steps) and 48 s (144 k-points, 11 steps) on 4 vCPUs (AMD EPYC).", "r²SCAN+rVV10 single point (4 atoms, 567 k-points): 4 s on 4 vCPUs (AMD EPYC).", "r²SCAN+rVV10 single point with band energies, 2 runs (4 atoms, 108 k-points): 3 s (bands at 24 k-points) and 7 s (bands at 79 k-points) on 4 vCPUs (AMD EPYC).", "r²SCAN+rVV10 single point with Berry-phase polarisation, 6 runs (4 atoms, 384 k-points): 6 to 16 s each on 4 vCPUs (AMD EPYC), summing to 58 s.", "Together these used 8.3 vCPU-minutes."]}}